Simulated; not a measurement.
{"formula": "Cs3SrMn2Br9", "space_group": "P-3m1", "property": "refractive index and optical absorption", "method": {"name": "r²SCAN+U+rVV10 by independent particles, moved to HSE06's gap, without excitons, local fields, phonons or spin–orbit coupling", "program": "dft", "known_error": "We have no test on magnets, and in our tests on 54 other crystals with direct gaps over 1.2 eV, it missed the refractive index measured below the gap by 3% on average."}, "notes": ["In a magnet one shift for all transitions is crude, and those within an ion's own shell, which colour many such crystals, are missing.", "The onsets share the error of HSE06's gap. We have no test on such salts of divalent manganese, and in our tests on ten ionic halides without moments, to which it gave 4 to 6 eV, HSE06 was 1.1 to 2.6 eV narrower than the measured band gap.", "The remaining notes are on the crystal's structure and ground state.", "In our tests on five chlorides and bromides, the gap in r²SCAN with a U was up to 1.5 eV too narrow.", "r²SCAN+U+rVV10 can choose the wrong magnetic order, or give one to a crystal that really has none."], "values": {"refractive_index_at_long_wavelengths": 1.81, "electronic_permittivity": 3.28, "refractive_index_at_589_nm": 1.85, "birefringence_at_long_wavelengths": 0.0, "birefringence_at_589_nm": 0.0, "abbe_number": 30, "onset_of_direct_absorption_at_1_per_μm_eV": 5.06, "onset_above_band_gap_eV": 0.22, "onset_of_direct_absorption_at_10_per_μm_eV": 5.16, "direct_absorption_at_589_nm_per_μm": 0, "efficiency_of_an_ideal_solar_cell_0.5_μm_thick_by_direct_absorption_percent": 0.0}, "structure": {"cell": {"a": 7.819, "c": 9.635}, "sites": [["Cs", "1a", 0, 0, 0], ["Cs", "2d", "1/3", "2/3", 0.3267], ["Sr", "1b", 0, 0, 0.5], ["Mn", "2d", "1/3", "2/3", 0.8448], ["Br", "3e", 0.5, 0, 0], ["Br", "6i", 0.1751, 0.8249, 0.6812]], "relaxed_in": "r²SCAN+U+rVV10 (U = 1.7 eV on Mn)", "starting_structure": "a calculated one from the Alexandria database"}, "ground_state": {"method": "r²SCAN+U+rVV10", "program": "dft", "energy_above_hull_meV_per_atom": 29, "magnetic_order": "antiferromagnetic"}, "notes_on_the_results": {"notes": ["Every transition is moved up by 0.58 eV, which makes the least direct gap 4.93 eV, as in HSE06. The band gap in HSE06 is 4.84 eV, and without phonons nothing is absorbed between the two.", "The transition across r²SCAN+U+rVV10's least direct gap, at Γ, is weak: its Kane energy 2|p|²/m is 0.07 eV, as a mean over polarisations (0.11 across c and 0.00 along c). That is summed over the 2 transitions within about 0.03 eV of the lowest. The first transition at that point whose mean Kane energy is 1 eV or more lies 0.35 eV higher.", "The polarisations' onsets lie close together: their spread, from where one reaches 1 per μm to where all do, is 0.08 eV.", "Up to 12 eV, the mean ε₂, smoothed by 0.1 eV, has peaks of 3.4 at 5.8 eV, 6.2 at 7.5 eV and 4.6 at 8.2 eV."]}, "run_times": {"this_property": ["HSE06 single point with band energies (15 atoms, 18 k-points, bands at 5 k-points, spin-polarised): 73 s on 16 vCPUs (AMD EPYC).", "r²SCAN+U+rVV10 single point with independent-particle optics (15 atoms, 100 k-points, 168 bands, k·p interpolation between the k-points, spin-polarised): 2.4 min on 16 vCPUs (Intel Xeon).", "r²SCAN+U+rVV10 single point with independent-particle optics (15 atoms, 100 k-points, 1 k-point for the optics, 57 empty bands, spin-polarised): 92 s on 16 vCPUs (Intel Xeon).", "Together these used 82 vCPU-minutes."]}}